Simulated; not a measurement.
{"formula": "YSeBr", "space_group": "Pmmn", "property": "orbital make-up of the electronic states", "method": {"name": "r²SCAN+rVV10, with Löwdin's projections of the states", "program": "our DFT code", "known_error": "In our tests on 61 crystals, our DFT code and VASP agreed within 0.05 eV on a centre and 1 point on a share nine times in ten, but another choice of orbitals often changes a share by 10 to 60% of itself, and typically moves a centre by 0.1 eV, or by 0.3 for an early metal's d and 0.7 for a metal's p."}, "notes": ["Our DFT code projects the states on free atoms' orbitals, made orthogonal by Löwdin's method, and our own script averages over energy, so counts and shares are approximate.", "A shell's centre is the mean energy of the middle 80% of its filled states, over all its element's atoms, and its marks are the means around their 10% and 90% points. Its count includes its share of the bonds, so a formally empty shell has one too.", "Energies are from the valence-band top, and states are counted down to −17 eV. A shell may have gaps between its marks, so its centre is a mean and needn't be a level. Weight in a distant band can pull a mark far out, and the centre too.", "The shares of the highest filled and the lowest empty state are means over any states that are degenerate with them. Those within 0.3 eV can differ, since a flatter band nearby can outweigh that state.", "The rest of the states lies in shells that aren't named, such as most elements' outer s, or in no orbital, as between the atoms. Most metals' empty p shells aren't projected on, so their neighbours' counts and shares take in part of that weight.", "The d shell of Y is wide enough to take in part of the neighbours' states, so its weight in the filled states can be too high.", "These states are calculated without spin–orbit coupling, which would split Br 4p and Se 4p.", "The remaining notes are on the crystal's structure and ground state.", "The gap in r²SCAN+rVV10 is typically 20 to 30% too narrow, by our tests."], "caution": "The crystal's structure or ground state is in some doubt; see the notes after the results.", "values": {"filled_shells": {"Y 4d": {"electrons_per_atom": 1.7, "centre_eV": null, "lower_mark_eV": null, "upper_mark_eV": -0.9}, "Se 4p": {"electrons_per_atom": 4.7, "centre_eV": -1.48, "lower_mark_eV": -2.9, "upper_mark_eV": -0.5}, "Br 4p": {"electrons_per_atom": 5.4, "centre_eV": -2.19, "lower_mark_eV": -3.1, "upper_mark_eV": -1.0}}, "shares_within_0.3_eV_of_the_valence_band_top_percent": {"Se 4p": 77, "Br 4p": 16, "Y 4d": 6, "the rest": 2}, "shares_within_0.3_eV_of_the_conduction_band_bottom_percent": {"Y 4d": 81, "Se 4p": 7, "Br 4p": 5, "the rest": 6}, "shares_of_the_highest_filled_state_percent": {"Se 4p": 80, "Br 4p": 13, "Y 4d": 6, "the rest": 1}, "shares_of_the_lowest_empty_state_percent": {"Y 4d": 80, "Se 4p": 8, "Br 4p": 2, "the rest": 10}}, "structure": {"origin_choice": 2, "cell": {"a": 4.11, "b": 5.629, "c": 7.941}, "sites": [["Y", "2a", 0.25, 0.25, 0.1455], ["Se", "2b", 0.25, 0.75, 0.1054], ["Br", "2b", 0.25, 0.75, 0.6135]], "relaxed_in": "r²SCAN+rVV10", "starting_structure": "a calculated one, made by putting other elements into a structure from the Materials Project or the Crystallography Open Database and relaxing it with the learned potential PET-OMat"}, "ground_state": {"method": "r²SCAN+rVV10", "program": "our DFT code", "energy_above_hull_meV_per_atom": 0, "magnetic_order": "none"}, "notes_on_the_results": {"notes": ["Part of Y 4d lies far down, among the s bands, which pull its lower mark down to −11.1 eV, and can pull its centre too, which comes out at −2.85 eV, so neither is given as a value.", "The remaining notes are on the crystal's structure and ground state.", "The crystal's relaxation moved far from the starting structure."]}, "run_times": {"this_property": ["Our DFT code, r²SCAN+rVV10 single point with density of states (6 atoms, 120 k-points, 980-point k-mesh for the density of states): 14 s on 16 vCPUs (Intel Xeon)."]}}